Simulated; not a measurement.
{"material": "amorphous SiO₂/largely crystalline HfO₂ with an oxide layer of 50% Eu and 50% La", "family": "dipole layers between amorphous silica and largely crystalline hafnia", "design": {"dopant": "La", "codopant": "Eu", "share": 50}, "added_cations_1e14_per_cm2": {"Eu": 3.63, "La": 3.63}, "method": "Learned potentials made this structure. NEP89 quenched the two films, and PET-MAD relaxed them, and then, with every mass set to 25 u, melted the middle of the stack at 5000 K, held it at 3200 K for 4.5 ps, cooled it to 1400 K in 9 ps and then to 100 K, and relaxed it. r²SCAN in VASP at 420 eV (PAW, Γ point, dipole correction) then relaxed it for up to 12 steps, towards 0.12 eV/Å. Atoms tagged 0 stayed where the potentials put them, and those tagged 2 moved as one body. A threshold shift is the vacuum step of a blank, which is the same stack with a layer of HfO₂, less this stack's. The learned potential is poor for open 4f shells, so it melted Y in place of Eu, and only the DFT relaxation tells the two apart. There Eu is trivalent, with its 4f electrons held in the core, so their levels are left out of the gap. Our DFT code has no PAW file of Eu, Gd or Yb with 4f in the core, so VASP calculated these cells. The undoped ones are our DFT code's.", "check_against_measurements": "This method missed its check: for six elements, differences between mean shifts were 0.32 V off, where 0.25 was allowed and predicting no change gives 0.44. That supports a large change's direction, and not its size. The other quantities are unchecked. No measured shift was compared for Eu.", "limits": "There is no silicon channel, gate metal or fixed charge, and the layer was put at the interface by hand. The potentials have no explicit long-range electrostatics. PET-MAD's energies favour large dipoles more than r²SCAN's do, so it probably exaggerates differences between layers. The slab's free faces can set its gap. The melt's height is fixed by an assumed volume for each oxide, which the added thickness mostly repeats.", "note": "This is one small glass. Its step scatters from glass to glass by 0.6 to 1.2 V, depending on the layer, so only the mean of many is a prediction. A state's shares are of its weight inside VASP's PAW spheres, and another division would give other shares.", "zero_of_the_shifts": "The blank only adds HfO₂ to HfO₂, which should shift nothing, yet its vacuum step lies 0.26 ± 0.05 V from that of the stack with no layer, for an unknown cause. So the zero of these shifts is unsure by about that much, and those from the blank were mostly more negative than the measured ones.", "threshold_shift_of_all_cells_V": {"mean": -0.536, "standard_error": 0.068, "cells": 127, "mean_from_the_stack_with_no_layer": -0.275}, "r2SCAN": {"vacuum_step_hafnia_less_silica_eV": -1.495, "slab_gap_eV": 4.196, "highest_filled_state_shares": {"Si": 0.0, "O": 0.94, "Hf": 0.03, "Eu": 0.02, "La": 0.01}, "lowest_empty_state_shares": {"Si": 0.0, "O": 0.15, "Hf": 0.84, "Eu": 0.01, "La": 0.0}, "threshold_shift_V": 0.015, "largest_force_left_eV_per_angstrom": 0.374, "dopants": {"Eu": {"effective_coordination_number": 5.04, "oxygen_bond_angstrom": 2.292, "share_of_its_oxygens_on_Si": 0.31, "share_of_its_oxygens_on_Hf": 0.62}, "La": {"effective_coordination_number": 5.73, "oxygen_bond_angstrom": 2.484, "share_of_its_oxygens_on_Si": 0.41, "share_of_its_oxygens_on_Hf": 0.64}}, "Si_O_Si_bridges": 43, "oxygens_on_one_Si": 10, "O_O_bonds": 0}, "structure_from_the_learned_potentials": {"cell_angstrom": [10.5, 10.5, 29.0], "elements": "Si O Si O O O O O O Si O O Si O O O Si O O O Si O O O Si O O O O O Si O Si Si Si Si Si Si O O O O O Si Si O O O Si O O Si O Si Si O O Si O Si O O O O Si O O O O O Si O O Hf O O O O O O O O Hf Hf O Hf O O Hf O O O O O O O O O Hf Hf Hf Hf Hf Hf Hf O Hf O O O O O Hf Hf Hf Hf O O O Hf O O O Hf O O O Hf O O O O O Hf Hf O O O O Hf O Hf O O Eu La O Eu O Eu O O O O O O O La O La O La Eu O", "tags": "00101001100001000111111100000101000011100011011011010110011001000110111021122122111211212121211222121211122111121121221122221122221212211212122111111111111111111111", "positions_angstrom": [[4.132, 8.754, 5.84], [2.688, 8.373, 5.138], [0.043, 6.257, 13.569], [7.721, 10.191, 6.201], [1.49, 6.118, 14.248], [3.812, 10.216, 6.448], [1.936, 1.716, 5.958], [4.425, 4.365, 10.508], [2.162, 9.054, 12.172], [5.612, 3.394, 6.552], [0.353, 2.418, 8.048], [10.269, 0.332, 6.554], [8.254, 7.881, 8.375], [9.36, 2.806, 10.234], [8.756, 3.938, 7.81], [3.432, 5.638, 8.258], [9.342, 2.672, 8.642], [1.716, 0.248, 10.295], [2.971, 6.578, 11.939], [8.477, 5.104, 11.008], [3.267, 8.088, 11.438], [6.372, 5.666, 9.632], [9.712, 4.918, 13.993], [1.492, 6.055, 9.801], [0.407, 1.832, 6.51], [3.043, 1.366, 8.228], [9.001, 9.326, 8.358], [4.945, 4.82, 6.128], [0.233, 7.231, 5.459], [0.288, 6.226, 11.977], [9.237, 6.753, 5.898], [3.235, 8.005, 9.81], [8.638, 3.799, 6.184], [2.546, 6.866, 8.883], [3.883, 5.871, 6.703], [1.753, 7.31, 5.985], [1.687, 5.729, 11.369], [3.544, 3.522, 11.593], [4.418, 0.044, 10.4], [9.83, 2.774, 5.683], [2.514, 5.866, 5.808], [5.71, 3.415, 8.156], [1.38, 0.828, 13.066], [1.125, 10.345, 11.78], [7.04, 8.724, 5.982], [8.293, 3.083, 12.653], [10.126, 9.819, 11.677], [8.46, 1.379, 8.164], [5.757, 4.144, 9.623], [6.784, 10.091, 11.809], [4.424, 7.41, 6.728], [8.443, 3.882, 14.068], [5.634, 8.903, 5.178], [7.402, 6.284, 10.743], [8.208, 3.517, 11.118], [9.16, 6.843, 7.521], [8.917, 5.226, 5.47], [3.129, 0.928, 9.837], [8.11, 7.538, 9.956], [3.354, 1.25, 6.659], [6.888, 8.104, 7.504], [2.036, 4.211, 11.78], [7.098, 3.296, 5.887], [4.581, 2.198, 6.148], [8.854, 0.055, 7.314], [3.215, 2.221, 10.756], [4.594, 0.357, 13.166], [1.863, 7.658, 7.605], [4.697, 8.521, 12.039], [6.994, 6.887, 12.183], [5.191, 10.138, 11.84], [8.114, 7.74, 5.235], [9.067, 1.514, 23.808], [8.864, 1.086, 16.065], [7.94, 3.403, 18.198], [6.258, 1.512, 23.858], [9.068, 5.016, 23.805], [7.702, 6.582, 18.016], [1.328, 3.263, 22.046], [3.823, 8.512, 23.809], [5.177, 4.957, 20.06], [7.831, 5.062, 20.205], [4.17, 10.257, 19.66], [10.362, 10.261, 23.434], [6.904, 1.678, 16.226], [3.946, 6.71, 19.676], [3.818, 1.519, 23.804], [2.788, 3.118, 18.172], [7.695, 1.514, 22.335], [5.046, 8.405, 19.526], [3.859, 6.762, 21.849], [8.314, 0.23, 17.879], [9.074, 8.515, 23.808], [5.313, 1.542, 19.956], [7.942, 8.578, 20.251], [3.815, 5.016, 23.809], [6.257, 5.012, 23.859], [3.853, 3.27, 21.849], [4.086, 3.16, 19.751], [5.112, 6.763, 23.435], [1.474, 4.701, 18.456], [2.447, 5.014, 22.333], [9.148, 3.458, 19.744], [8.86, 6.86, 19.598], [6.46, 4.971, 18.527], [6.578, 3.263, 22.045], [10.365, 6.763, 23.43], [0.444, 0.064, 19.247], [10.244, 5.378, 19.301], [8.151, 1.541, 20.097], [5.4, 3.278, 17.994], [9.104, 3.262, 21.851], [2.629, 6.471, 15.868], [1.598, 1.421, 18.243], [7.695, 5.014, 22.334], [6.644, 1.602, 18.288], [9.107, 10.262, 21.85], [1.008, 5.014, 23.856], [7.036, 4.536, 14.503], [9.083, 10.171, 19.655], [1.008, 1.512, 23.862], [6.264, 8.515, 23.86], [6.581, 10.262, 22.042], [5.107, 3.264, 23.432], [2.465, 6.587, 18.119], [5.488, 10.484, 18.03], [6.583, 6.764, 22.048], [5.115, 10.262, 23.433], [1.331, 10.264, 22.046], [3.858, 10.26, 21.852], [2.733, 1.478, 20.167], [9.108, 6.765, 21.848], [3.005, 1.805, 15.377], [2.45, 8.514, 22.335], [2.444, 1.514, 22.335], [2.854, 10.306, 18.037], [2.632, 4.931, 20.167], [1.334, 6.765, 22.04], [2.624, 8.442, 20.198], [10.358, 3.262, 23.435], [1.108, 8.04, 16.216], [7.7, 8.514, 22.336], [1.014, 8.512, 23.858], [4.026, 7.98, 15.461], [5.773, 6.484, 14.14], [5.841, 8.336, 17.182], [5.046, 6.284, 17.92], [9.295, 8.072, 15.976], [4.204, 3.407, 13.029], [1.435, 8.62, 18.33], [9.645, 7.534, 13.902], [4.192, 5.275, 15.239], [1.434, 4.746, 16.474], [8.916, 9.962, 15.024], [6.759, 3.185, 10.485], [9.188, 2.761, 14.986], [0.368, 2.928, 18.984], [5.024, 3.001, 15.139], [9.776, 8.307, 18.491], [2.932, 10.156, 14.503], [0.394, 1.376, 16.576], [1.238, 3.018, 14.732], [8.422, 8.908, 12.462], [7.103, 7.62, 15.349]]}, "structure_after_r2SCAN": {"cell_angstrom": [10.5, 10.5, 29.0], "elements": "Si O Si O O O O O O Si O O Si O O O Si O O O Si O O O Si O O O O O Si O Si Si Si Si Si Si O O O O O Si Si O O O Si O O Si O Si Si O O Si O Si O O O O Si O O O O O Si O O Hf O O O O O O O O Hf Hf O Hf O O Hf O O O O O O O O O Hf Hf Hf Hf Hf Hf Hf O Hf O O O O O Hf Hf Hf Hf O O O Hf O O O Hf O O O Hf O O O O O Hf Hf O O O O Hf O Hf O O Eu La O Eu O Eu O O O O O O O La O La O La Eu O", "tags": "00101001100001000111111100000101000011100011011011010110011001000110111021122122111211212121211222121211122111121121221122221122221212211212122111111111111111111111", "positions_angstrom": [[4.132, 8.754, 5.84], [2.688, 8.373, 5.138], [-0.256, 6.268, 13.337], [7.721, 10.191, 6.201], [1.199, 6.033, 13.969], [3.812, 10.216, 6.448], [1.936, 1.716, 5.958], [4.256, 4.277, 10.472], [1.861, 9.071, 12.081], [5.612, 3.394, 6.552], [0.353, 2.418, 8.048], [10.269, 0.332, 6.554], [8.254, 7.881, 8.375], [9.271, 2.82, 10.234], [8.756, 3.938, 7.81], [3.432, 5.638, 8.258], [9.342, 2.672, 8.642], [1.448, 0.194, 10.155], [2.802, 6.641, 11.927], [8.269, 5.067, 11.043], [3.07, 8.173, 11.44], [6.205, 5.642, 9.613], [9.386, 4.954, 13.73], [1.452, 6.063, 9.739], [0.407, 1.832, 6.51], [3.043, 1.366, 8.228], [9.001, 9.326, 8.358], [4.945, 4.82, 6.128], [0.233, 7.231, 5.459], [0.041, 6.336, 11.753], [9.237, 6.753, 5.898], [3.206, 8.026, 9.816], [8.638, 3.799, 6.184], [2.546, 6.866, 8.883], [3.883, 5.871, 6.703], [1.753, 7.31, 5.985], [1.498, 5.824, 11.327], [3.212, 3.509, 11.463], [4.078, 0.204, 10.64], [9.83, 2.774, 5.683], [2.514, 5.866, 5.808], [5.71, 3.415, 8.156], [1.107, 0.887, 12.922], [0.834, 10.364, 11.656], [7.04, 8.724, 5.982], [8.098, 2.972, 12.612], [9.823, 9.895, 11.58], [8.46, 1.379, 8.164], [5.624, 4.114, 9.62], [6.412, 10.348, 12.027], [4.424, 7.41, 6.728], [8.169, 3.89, 13.969], [5.634, 8.903, 5.178], [7.259, 6.277, 10.683], [8.056, 3.467, 11.09], [9.16, 6.843, 7.521], [8.917, 5.226, 5.47], [2.852, 0.954, 9.818], [8.043, 7.481, 9.914], [3.354, 1.25, 6.659], [6.888, 8.104, 7.504], [1.781, 4.302, 11.768], [7.098, 3.296, 5.887], [4.581, 2.198, 6.148], [8.854, 0.055, 7.314], [2.654, 2.339, 10.572], [4.193, 0.398, 13.454], [1.863, 7.658, 7.605], [4.433, 8.637, 12.168], [6.722, 6.943, 12.034], [4.835, 10.297, 12.084], [8.114, 7.74, 5.235], [8.917, 1.538, 23.333], [8.625, 1.052, 15.671], [7.771, 3.422, 17.766], [6.108, 1.536, 23.383], [8.918, 5.041, 23.331], [7.607, 6.599, 17.526], [1.178, 3.287, 21.572], [3.674, 8.537, 23.334], [5.031, 4.998, 19.586], [7.64, 5.081, 19.733], [3.982, 10.333, 19.217], [10.212, 10.285, 22.96], [6.683, 1.676, 15.86], [3.808, 6.729, 19.225], [3.668, 1.543, 23.329], [2.639, 3.223, 17.792], [7.546, 1.538, 21.86], [4.851, 8.463, 19.066], [3.71, 6.786, 21.374], [8.078, 0.147, 17.447], [8.924, 8.539, 23.334], [5.171, 1.586, 19.562], [7.778, 8.592, 19.807], [3.666, 5.041, 23.335], [6.107, 5.036, 23.384], [3.703, 3.294, 21.374], [3.938, 3.202, 19.313], [4.962, 6.787, 22.96], [1.28, 4.708, 18.096], [2.297, 5.039, 21.858], [9.008, 3.485, 19.267], [8.668, 6.864, 19.192], [6.307, 5.005, 18.044], [6.428, 3.288, 21.57], [10.215, 6.788, 22.956], [0.272, 0.158, 18.733], [10.062, 5.37, 18.962], [8.006, 1.554, 19.628], [5.245, 3.294, 17.588], [8.954, 3.286, 21.376], [2.378, 6.412, 15.538], [1.499, 1.488, 17.595], [7.545, 5.038, 21.86], [6.491, 1.625, 17.916], [8.957, 10.286, 21.376], [0.859, 5.038, 23.381], [6.739, 4.508, 14.367], [8.956, 10.193, 19.205], [0.858, 1.536, 23.387], [6.115, 8.539, 23.386], [6.432, 10.287, 21.568], [4.958, 3.288, 22.958], [2.303, 6.566, 17.705], [5.254, 10.591, 17.601], [6.433, 6.789, 21.573], [4.965, 10.286, 22.958], [1.182, 10.288, 21.572], [3.708, 10.284, 21.377], [2.588, 1.485, 19.664], [8.958, 6.789, 21.374], [2.51, 1.836, 15.54], [2.301, 8.539, 21.86], [2.294, 1.538, 21.861], [2.7, 10.318, 17.532], [2.491, 4.979, 19.756], [1.184, 6.789, 21.566], [2.492, 8.466, 19.779], [10.208, 3.286, 22.96], [0.989, 8.164, 15.776], [7.55, 8.538, 21.861], [0.865, 8.536, 23.383], [3.773, 7.914, 15.139], [5.381, 6.523, 13.848], [5.552, 8.456, 16.735], [4.915, 6.336, 17.483], [8.946, 8.069, 15.807], [3.806, 3.201, 12.895], [1.267, 8.663, 17.945], [9.424, 7.551, 13.756], [3.833, 5.172, 14.943], [1.115, 4.753, 16.148], [8.587, 9.954, 14.601], [6.605, 3.141, 10.48], [9.019, 2.878, 14.926], [0.176, 2.929, 18.406], [4.725, 2.819, 14.924], [9.614, 8.307, 18.144], [2.332, 10.067, 14.6], [0.111, 1.108, 16.14], [0.981, 3.079, 14.34], [8.086, 9.043, 12.5], [6.836, 7.729, 14.955]]}, "run_times": ["melt and quench of 2 cells with the learned potential PET-MAD, 64 runs (164 atoms): 2,066 to 4,894 s each on 4 vCPUs (AMD EPYC, Intel Xeon).", "r²SCAN relaxation in VASP, 127 runs (164 atoms): 2,316 to 6,812 s each on 16 vCPUs (AMD EPYC, Intel Xeon).", "HSE06 single point in VASP, 4 runs (164 atoms): 1,960 to 2,099 s each on 16 vCPUs (AMD EPYC)."]}